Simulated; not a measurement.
{"material": "amorphous SiO₂/largely crystalline HfO₂ with an oxide layer of 50% Pr and 50% Zr", "family": "dipole layers between amorphous silica and largely crystalline hafnia", "design": {"dopant": "Zr", "codopant": "Pr", "share": 50}, "added_cations_1e14_per_cm2": {"Pr": 3.63, "Zr": 3.63}, "method": "Learned potentials made this structure. NEP89 quenched the two films, and PET-MAD relaxed them, and then, with every mass set to 25 u, melted the middle of the stack at 5000 K, held it at 3200 K for 4.5 ps, cooled it to 1400 K in 9 ps and then to 100 K, and relaxed it. r²SCAN in our DFT code at 500 eV (PAW, Γ point, dipole correction) then relaxed it for up to 12 steps, towards 0.12 eV/Å. Atoms tagged 0 stayed where the potentials put them, and those tagged 2 moved as one body. The undoped stacks' and crystalline oxides' values were calculated beforehand in our DFT code, with the same PAW files. A threshold shift is the vacuum step of a blank, which is the same stack with a layer of HfO₂, less this stack's. The learned potential is poor for open 4f shells, so it melted La in place of Pr, and only the DFT relaxation tells the two apart. There Pr is trivalent, with its 4f electrons held in the core, so their levels are left out of the gap.", "check_against_measurements": "This method missed its check: for six elements, differences between mean shifts were 0.32 V off, where 0.25 was allowed and predicting no change gives 0.44. That supports a large change's direction, and not its size. The other quantities are unchecked. No measured shift was compared for Pr. No measured shift was compared for Zr.", "limits": "There is no silicon channel, gate metal or fixed charge, and the layer was put at the interface by hand. The potentials have no explicit long-range electrostatics. PET-MAD's energies favour large dipoles more than r²SCAN's do, so it probably exaggerates differences between layers. The slab's free faces can set its gap. The melt's height is fixed by an assumed volume for each oxide, which the added thickness mostly repeats.", "note": "This is one small glass. Its step scatters from glass to glass by 0.6 to 1.2 V, depending on the layer, so only the mean of many is a prediction. A state's shares are as our DFT code divides it among the atoms, and another division would give other shares.", "caution": "Some of these results are doubtful; see the notes after them.", "zero_of_the_shifts": "The blank only adds HfO₂ to HfO₂, which should shift nothing, yet its vacuum step lies 0.26 ± 0.05 V from that of the stack with no layer, for an unknown cause. So the zero of these shifts is unsure by about that much, and those from the blank were mostly more negative than the measured ones.", "threshold_shift_of_all_cells_V": {"mean": -0.477, "standard_error": 0.066, "cells": 127, "mean_from_the_stack_with_no_layer": -0.214}, "r2SCAN": {"vacuum_step_hafnia_less_silica_eV": -2.255, "slab_gap_eV": 3.696, "highest_filled_state_shares": {"Si": 0.04, "O": 0.95, "Hf": 0.0, "Zr": 0.0, "Pr": 0.01}, "lowest_empty_state_shares": {"Si": 0.0, "O": 0.39, "Hf": 0.61, "Zr": 0.0, "Pr": 0.0}, "threshold_shift_V": 0.402, "largest_force_left_eV_per_angstrom": 0.084, "dopants": {"Pr": {"effective_coordination_number": 5.73, "oxygen_bond_angstrom": 2.396, "share_of_its_oxygens_on_Si": 0.42, "share_of_its_oxygens_on_Hf": 0.47}, "Zr": {"effective_coordination_number": 5.14, "oxygen_bond_angstrom": 2.072, "share_of_its_oxygens_on_Si": 0.39, "share_of_its_oxygens_on_Hf": 0.5}}, "Si_O_Si_bridges": 42, "oxygens_on_one_Si": 12, "O_O_bonds": 0}, "structure_from_the_learned_potentials": {"cell_angstrom": [10.5, 10.5, 29.0], "elements": "Si Si Si O O O O O Si O O O O O O O O O Si O Si O O O Si O O O O O Si O Si O O Si Si O Si Si Si O O O Si O O O Si O O Si O Si Si O O O O O O O O Si O O O Si Si O Si Si Hf O O Hf Hf O Hf O O O O O O Hf O Hf O Hf Hf O O Hf Hf O O O O Hf O O Hf O O O O Hf Hf Hf O Hf O O O O O Hf O O O O O Hf O Hf Hf O Hf O O O Hf O Hf O O O O O Hf O O O Zr O Zr O O O Zr Pr Pr Pr O O O O O Zr O O Pr O O O", "tags": "1010001100100101101101001010101101011000111101100110110100011001010110001221222122211212222212121222111211211122111121211121212211112222212111211111111111111111111111", "positions_angstrom": [[5.416, 8.162, 11.497], [5.356, 6.507, 5.773], [5.412, 1.852, 9.115], [4.18, 5.397, 5.612], [1.628, 4.806, 5.54], [1.114, 8.47, 7.707], [2.372, 1.681, 13.025], [4.55, 2.853, 10.018], [8.049, 5.33, 5.984], [6.78, 2.412, 8.437], [7.604, 0.105, 12.066], [6.089, 2.103, 5.921], [2.906, 4.525, 7.836], [9.902, 3.442, 16.381], [0.042, 10.028, 5.908], [5.724, 1.742, 12.698], [4.182, 5.343, 10.07], [6.75, 5.894, 5.179], [2.993, 5.602, 9.041], [4.49, 7.397, 12.537], [1.043, 8.726, 6.114], [7.022, 8.07, 11.896], [2.514, 9.02, 5.555], [9.442, 9.755, 8.241], [0.262, 1.879, 9.441], [4.476, 9.098, 7.459], [1.554, 9.664, 12.434], [7.927, 3.803, 6.493], [9.545, 8.823, 11.859], [8.487, 1.21, 6.69], [0.51, 4.61, 10.075], [1.12, 1.034, 10.589], [0.017, 8.71, 8.865], [0.342, 4.452, 11.679], [3.513, 2.834, 5.899], [8.118, 9.108, 12.514], [6.226, 2.328, 14.173], [0.571, 7.324, 5.454], [4.574, 1.642, 6.272], [4.758, 7.742, 8.293], [1.248, 0.792, 12.188], [9.31, 2.118, 10.046], [5.937, 0.732, 10.149], [10.489, 1.09, 13.186], [0.358, 5.767, 5.893], [1.071, 3.294, 9.39], [0.925, 8.771, 10.188], [5.62, 6.753, 7.355], [9.351, 6.058, 8.419], [1.577, 5.767, 9.815], [9.435, 4.953, 9.623], [4.083, 9.208, 5.878], [3.891, 4.082, 12.306], [0.264, 5.568, 12.924], [9.804, 0.37, 7.112], [9.541, 7.448, 9.164], [4.896, 7.964, 5.154], [0.142, 5.61, 7.514], [4.504, 1.344, 7.877], [5.068, 9.747, 12.04], [6.388, 4.346, 11.18], [0.369, 1.413, 7.817], [4.37, 0.25, 5.454], [4.818, 4.162, 10.967], [9.456, 5.36, 5.158], [0.858, 7.026, 12.424], [3.315, 7.041, 8.459], [0.612, 8.507, 11.759], [6.063, 0.485, 11.728], [8.207, 6.273, 7.305], [3.06, 4.377, 6.213], [7.349, 2.369, 6.901], [4.951, 4.557, 16.391], [9.929, 5.092, 23.79], [6.433, 7.898, 23.846], [8.166, 10.14, 19.683], [1.183, 9.05, 23.414], [9.931, 10.341, 23.791], [8.18, 3.799, 23.419], [4.423, 3.416, 18.067], [1.181, 7.58, 22.024], [1.18, 5.055, 21.832], [2.93, 5.092, 23.786], [9.939, 0.886, 20.008], [6.791, 1.154, 15.098], [2.931, 1.216, 22.316], [6.409, 9.068, 19.39], [8.183, 9.048, 23.419], [6.428, 2.649, 23.846], [6.43, 1.212, 22.321], [1.181, 3.8, 23.414], [8.179, 2.328, 22.033], [6.701, 3.501, 16.829], [2.932, 6.466, 22.316], [8.033, 4.955, 19.7], [4.69, 10.305, 21.833], [8.565, 8.622, 17.19], [2.932, 7.902, 23.841], [4.686, 5.056, 21.834], [4.682, 3.799, 23.416], [2.955, 3.614, 20.078], [2.907, 6.22, 20.16], [1.053, 9.948, 19.593], [8.182, 7.579, 22.03], [6.149, 9.188, 15.858], [3.167, 8.959, 19.546], [8.18, 5.052, 21.836], [2.885, 7.429, 18.23], [9.849, 7.326, 17.954], [2.87, 2.141, 18.635], [4.684, 7.58, 22.028], [9.929, 1.213, 22.319], [2.9, 0.916, 20.214], [8.634, 3.209, 18.889], [1.562, 5.847, 17.98], [6.369, 6.156, 20.201], [8.18, 10.303, 21.836], [6.45, 2.28, 18.377], [6.43, 5.09, 23.793], [6.141, 5.971, 15.738], [6.33, 3.676, 19.812], [1.095, 3.364, 18.337], [1.18, 10.305, 21.832], [9.909, 1.997, 17.842], [9.934, 7.901, 23.842], [4.776, 10.182, 19.772], [4.685, 9.05, 23.417], [1.179, 2.328, 22.025], [1.351, 4.875, 19.749], [4.862, 3.063, 14.798], [7.955, 0.822, 17.983], [9.995, 5.882, 19.981], [6.432, 6.463, 22.32], [4.682, 2.33, 22.027], [9.93, 6.464, 22.318], [6.432, 10.34, 23.795], [2.932, 10.342, 23.785], [7.392, 3.393, 13.886], [2.929, 2.652, 23.84], [6.494, 0.996, 20.227], [4.675, 4.842, 19.749], [4.696, 0.983, 18.263], [9.932, 2.651, 23.843], [9.718, 8.833, 19.672], [1.085, 4.616, 16.293], [8.173, 6.074, 18.054], [2.962, 3.478, 13.902], [9.834, 0.687, 16.185], [1.107, 8.446, 18.123], [1.889, 2.601, 15.638], [1.006, 0.906, 15.009], [8.258, 4.975, 15.464], [6.275, 7.598, 17.46], [8.337, 3.462, 11.687], [9.219, 5.485, 13.315], [5.309, 8.048, 9.831], [1.277, 0.834, 18.133], [3.847, 8.026, 16.694], [2.326, 10.05, 15.147], [7.916, 10.114, 15.77], [1.205, 4.82, 14.045], [4.541, 5.945, 18.071], [4.118, 8.812, 14.497], [10.258, 6.214, 16.26], [3.113, 4.844, 15.647], [8.334, 9.124, 14.114]]}, "structure_after_r2SCAN": {"cell_angstrom": [10.5, 10.5, 29.0], "elements": "Si Si Si O O O O O Si O O O O O O O O O Si O Si O O O Si O O O O O Si O Si O O Si Si O Si Si Si O O O Si O O O Si O O Si O Si Si O O O O O O O O Si O O O Si Si O Si Si Hf O O Hf Hf O Hf O O O O O O Hf O Hf O Hf Hf O O Hf Hf O O O O Hf O O Hf O O O O Hf Hf Hf O Hf O O O O O Hf O O O O O Hf O Hf Hf O Hf O O O Hf O Hf O O O O O Hf O O O Zr O Zr O O O Zr Pr Pr Pr O O O O O Zr O O Pr O O O", "tags": "1010001100100101101101001010101101011000111101100110110100011001010110001221222122211212222212121222111211211122111121211121212211112222212111211111111111111111111111", "positions_angstrom": [[5.36, 8.004, 11.465], [5.356, 6.507, 5.773], [5.426, 1.805, 9.101], [4.18, 5.397, 5.612], [1.628, 4.806, 5.54], [1.114, 8.47, 7.707], [2.341, 1.492, 12.906], [4.584, 2.785, 10.034], [8.049, 5.33, 5.984], [6.78, 2.412, 8.437], [7.555, -0.115, 11.965], [6.089, 2.103, 5.921], [2.906, 4.525, 7.836], [9.757, 3.165, 16.135], [0.042, 10.028, 5.908], [5.693, 1.594, 12.52], [4.19, 5.307, 10.036], [6.75, 5.894, 5.179], [2.991, 5.601, 9.032], [4.363, 7.25, 12.438], [1.043, 8.726, 6.114], [6.939, 7.85, 11.937], [2.514, 9.02, 5.555], [9.442, 9.755, 8.241], [0.254, 1.848, 9.417], [4.476, 9.098, 7.459], [1.391, 9.558, 12.443], [7.927, 3.803, 6.493], [9.458, 8.603, 11.708], [8.487, 1.21, 6.69], [0.513, 4.561, 10.016], [1.089, 0.909, 10.495], [0.017, 8.71, 8.865], [0.322, 4.348, 11.61], [3.513, 2.834, 5.899], [8.072, 8.905, 12.437], [6.165, 2.117, 14.006], [0.571, 7.324, 5.454], [4.574, 1.642, 6.272], [4.758, 7.742, 8.293], [1.158, 0.68, 12.09], [9.309, 2.102, 10.022], [5.909, 0.584, 10.038], [10.412, 1.061, 13.061], [0.358, 5.767, 5.893], [1.095, 3.24, 9.372], [0.948, 8.675, 10.179], [5.62, 6.753, 7.355], [9.351, 6.058, 8.419], [1.572, 5.734, 9.811], [9.434, 4.929, 9.598], [4.083, 9.208, 5.878], [3.798, 4.011, 12.227], [0.184, 5.436, 12.848], [9.804, 0.37, 7.112], [9.531, 7.449, 9.152], [4.896, 7.964, 5.154], [0.142, 5.61, 7.514], [4.504, 1.344, 7.877], [5.034, 9.592, 11.987], [6.34, 4.351, 11.22], [0.369, 1.413, 7.817], [4.37, 0.25, 5.454], [4.799, 4.123, 10.94], [9.456, 5.36, 5.158], [0.79, 6.904, 12.424], [3.315, 7.041, 8.459], [0.54, 8.369, 11.715], [6.036, 0.308, 11.607], [8.207, 6.273, 7.305], [3.06, 4.377, 6.213], [7.349, 2.369, 6.901], [4.841, 4.318, 16.144], [9.737, 4.745, 23.458], [6.241, 7.552, 23.513], [7.995, 9.741, 19.291], [0.991, 8.703, 23.082], [9.739, 9.995, 23.459], [7.988, 3.453, 23.087], [4.277, 3.102, 17.776], [0.989, 7.233, 21.692], [0.988, 4.709, 21.5], [2.738, 4.746, 23.454], [9.733, 0.556, 19.648], [6.609, 0.906, 14.955], [2.739, 0.87, 21.984], [6.177, 8.726, 19.129], [7.991, 8.702, 23.087], [6.236, 2.303, 23.514], [6.238, 0.866, 21.989], [0.989, 3.453, 23.082], [7.987, 1.982, 21.7], [6.586, 3.28, 16.623], [2.74, 6.12, 21.984], [7.822, 4.626, 19.385], [4.498, 9.959, 21.501], [8.333, 8.47, 17.259], [2.74, 7.556, 23.509], [4.494, 4.71, 21.502], [4.49, 3.453, 23.084], [2.78, 3.289, 19.743], [2.741, 5.895, 19.868], [0.907, 9.628, 19.29], [7.99, 7.232, 21.698], [6.08, 8.872, 15.575], [2.949, 8.643, 19.321], [7.988, 4.706, 21.504], [2.73, 7.132, 17.988], [9.654, 7.029, 17.812], [2.683, 1.828, 18.264], [4.492, 7.234, 21.696], [9.737, 0.867, 21.986], [2.709, 0.617, 19.871], [8.438, 2.894, 18.631], [1.485, 5.495, 17.715], [6.178, 5.83, 19.881], [7.988, 9.957, 21.504], [6.246, 1.975, 18.086], [6.238, 4.743, 23.461], [6.003, 5.725, 15.463], [6.14, 3.344, 19.554], [0.855, 3.023, 18.136], [0.988, 9.959, 21.5], [9.727, 1.698, 17.599], [9.742, 7.555, 23.51], [4.581, 9.873, 19.439], [4.493, 8.703, 23.084], [0.987, 1.982, 21.693], [1.182, 4.536, 19.45], [4.788, 2.849, 14.589], [7.746, 0.544, 17.667], [9.805, 5.594, 19.647], [6.24, 6.117, 21.988], [4.49, 1.984, 21.694], [9.738, 6.118, 21.986], [6.24, 9.993, 23.463], [2.74, 9.996, 23.452], [7.387, 3.126, 13.77], [2.737, 2.306, 23.508], [6.304, 0.655, 19.887], [4.489, 4.504, 19.438], [4.504, 0.658, 17.918], [9.74, 2.305, 23.511], [9.61, 8.496, 19.507], [0.932, 4.334, 16.074], [7.963, 5.778, 17.745], [2.88, 3.281, 13.746], [9.69, 0.407, 15.967], [0.934, 8.098, 17.847], [1.825, 2.334, 15.574], [0.915, 0.661, 14.877], [8.132, 4.748, 15.311], [6.111, 7.293, 17.218], [8.332, 3.48, 11.614], [9.125, 5.339, 13.186], [5.334, 7.983, 9.813], [1.112, 0.501, 17.811], [3.783, 7.837, 16.564], [2.26, 9.858, 15.053], [7.772, 9.912, 15.632], [1.076, 4.624, 13.952], [4.403, 5.66, 17.795], [4.062, 8.642, 14.354], [10.095, 5.971, 16.111], [2.992, 4.59, 15.456], [8.389, 8.948, 14.017]]}, "notes_on_the_results": {"known_limit": "Where our DFT code holds a lanthanide's 4f shell in the core, it uses pslibrary's PAW files with an added f projector. That projector was set by agreement with VASP, so a repeat in VASP isn't wholly independent. "}, "run_times": ["melt and quench of 2 cells with the learned potential PET-MAD, 64 runs (166 atoms): 2,256 to 5,454 s each on 4 vCPUs (AMD EPYC, Intel Xeon).", "r²SCAN relaxation in our DFT code, 128 runs (166 atoms): 138 to 1,035 s each on 16 vCPUs (AMD EPYC, Intel Xeon).", "HSE06 single point in our DFT code, 4 runs (166 atoms): 427 to 1,024 s each on 16 vCPUs (AMD EPYC, Intel Xeon)."]}